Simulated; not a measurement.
{"film": "amorphous InGaZnO₄ of low density (5.24 g/cm³)", "defect": "one added F", "series": "Added F atoms in amorphous InGaZnO₄ of low density (5.24 g/cm³), from site to site", "method": "Plane-wave PAW DFT in our DFT code, at the one k-point (¼, ¼, ¼) and at the film's own fixed lattice. r²SCAN found the structures, with the middle of a smooth cutoff at 330 eV in the searches and then at 540 eV. HSE06, DD-PBE0 and HISS are single points at those structures, at 510 eV. DD-PBE0 has 1/ε∞ = 0.307 of exact exchange, by the film's calculated ε∞, and HISS is a double range-separated hybrid. An even number of electrons was relaxed without spin, and then tested for a lower magnetic state in r²SCAN, but not in the hybrids. \"HSE06, relaxed\" is no single point, but has each structure converged again in HSE06. At each charge DFT relaxed starting structures about the site. Where a first round of those gave a form of the wanted sort, with an even number of electrons, a learned potential proposed more. The lowest form of that sort was taken, which needn't be the lowest in the cell. Where hops were searched, it then settled, step by step, into any lower minimum that it reaches with its charge kept, either over less than 0.2 eV or, if that minimum is no hop away, by a way no higher than its lowest hop. The film wasn't annealed about it. Only the ion F⁻ was searched, between the film's atoms or in the place of an O that it pushes out. The first starts lay within about 3.5 Å of the chosen O, and were followed wherever they relaxed to. A formation energy has the Fermi level at the same method's conduction edge, counts F from ½F₂ at rest, and has Kumagai and Oba's correction for a charge's images. The edges are from a 2×2×2 mesh through Γ. Electrons that spread over more than a quarter of the atoms are the band's, and give no value. Atoms' charges and spins, lengths and harmonic wavenumbers are r²SCAN's, the last with all but the defect's own atoms held. A free energy adds the ideal gases, those atoms' modes and an O₂'s spin states, less the chosen O's three modes for each O of the film that those atoms include or replace, and no other change in the film's vibrations or edges. To see whether the glass itself had relaxed, each of r²SCAN's forms was undone and relaxed, which can miss a gain. A form one hop away wasn't, and may include one. It's the end of a hop that was recorded, and others may end lower. In, Ga and Zn count as bonded to O, F or N within 2.65, 2.35 and 2.5 Å, and to Cl within 0.35 more. Two anions are bonded within 2.1 Å, or 2.3 with Cl. A metal's count of O leaves out an added O₂. Its bond to O is broken or made if it passes that length by 0.15 Å on both sides. Coordinates are in Å from the middle of the defect's anions, or from the O that has most of a lone hole, as are a form's distances to the chosen site and to other forms. The film's change leaves out any atom that is added or taken out, with its bonds.", "film's_making": "The film is modelled by 8 cubic, periodic and stoichiometric cells of 168 atoms, with no surface and no hydrogen of their own. A learned potential cooled each from a melt, at 10 K/ps from 1,900 to 700 K, in a swollen box that it then released, which left it less dense, with wider voids. r²SCAN relaxed the cells to zero pressure, though a cube keeps a shear stress of about 1 GPa, and aged them: it put a vacancy (neutral, and +2) or a proton at each O, or a hydride beside each metal atom, relaxed, undid that and relaxed again, and kept any form that was over 0.04 eV lower with no O–O or metal–metal bond. A wider search can still find lower ones. A sputtered or ALD film isn't made so, and its structure may differ.", "known_errors": "At 30 sites of ten such defects in three compositions, r²SCAN's search was repeated with up to twice the starts and other random shakes. Of their 55 forms, 51 kept their energy within 0.05 eV. The other four differed by 0.3 to 0.5 eV (20 to 35% of r²SCAN's mean gap), two each way, so a search can miss a lower form. In cells four times as large, relaxed again in r²SCAN at the lower cutoff and with no new search, 55 formation energies moved by 0.13 eV, and 39 levels by 0.12 (root mean squares; both about 9% of that gap). Those of charged added O, of two holes and of two trapped electrons moved by up to 0.5. At the same structures, 16 r²SCAN levels differed in VASP by 0.04 eV, and 47 formation energies by 0.08 (root mean squares; 3 and 6% of that gap).", "lab_check": "No energy or level of this defect in an amorphous film was compared with a measurement, so those and their trends with composition are unchecked. In crystals, the enthalpies of making ZnF₂ and GaF₃ from their metals' oxides and F₂, with O₂ given off, were compared with measured ones, at 298 K and with r²SCAN's harmonic modes. HSE06's were 2.5% off (0.05 eV for each F; a root mean square), within our bar of 0.2 eV, r²SCAN's and DD-PBE0's 3%, and HISS's 6%. HSE06's gap of amorphous InGaZnO₄ is 21% under measured ones, and DD-PBE0's and HISS's are 8 to 9% over.", "cell": {"atoms": "In24 Ga24 Zn24 O96", "side_Å": 13.47, "film's_density_g/cm³": 5.24}, "site": "cell 3, site 156, an O that was chosen at random, apart from its cell's others", "cell's_gap_eV": {"r²SCAN": 1.25, "HSE06": 2.36, "DD-PBE0": 3.6, "HISS": 3.22, "HSE06, relaxed": 2.39}, "calculated_static_permittivity_in_the_correction": 10.0, "charges": [{"charge": "−1", "starting_structures": "45", "it_is": "a fluoride ion", "its_anions": [{"atom": "F", "its_metals_(and_how_many_O_each_has)": "Ga at 2.00 Å (4 O), In at 2.13 Å (4 O)", "Bader_charge_e": -0.77}], "from_the_chosen_site_Å": 3.72, "film's_change": {"furthest_move": "O by 0.85 Å", "move_over_0.5_Å": "3 O", "bonds_broken": "1 In–O", "bonds_made": "2 In–O"}, "atoms_within_3.5_Å_xyz": "F 0.00 0.00 0.00; Ga 1.24 0.25 -1.55; In 0.85 1.19 1.54; O 2.09 1.40 -0.10; O 0.45 -1.34 -2.25; O -1.02 2.10 2.01; O -1.58 0.72 -2.70; O -3.08 -0.84 -0.87; Ga 0.01 -2.96 -1.54; O 0.97 1.48 -2.90; O 1.20 -2.31 2.27", "its_own_atoms'_wavenumbers_cm⁻¹": [401, 314, 116], "formation_energy_eV": {"r²SCAN": -3.5, "HSE06": -3.48, "DD-PBE0": -4.05, "HISS": -4.05, "HSE06, relaxed": -3.51}, "of_which_the_images'_correction_in_r²SCAN_eV": 0.13, "to_add_for_a_free_energy_eV": {"against": "1 bar of F₂", "100 °C": 0.31}}], "note_on_the_runs": "A run of rough relaxations has up to four, with the time of all and the steps of the longest.", "run_times": ["rough r²SCAN relaxations of a search, in our DFT code, 13 runs (168 to 169 atoms): 115 to 1,708 s each on 4 vCPUs (AMD EPYC, Intel Xeon).", "relaxations with a learned potential, and not DFT (169 atoms): 7 s on one shared H100.", "r²SCAN relaxation and single point, in our DFT code, 3 runs (168 to 169 atoms): 206 to 298 s each on 8 vCPUs (AMD EPYC).", "single points in HSE06, DD-PBE0, HISS, with the search for lower states, in our DFT code (169 atoms): 72 s on one H100.", "HSE06 relaxation and single point, in our DFT code (169 atoms): 25 s on one H100.", "r²SCAN force constants by finite differences, in our DFT code, 2 runs (168 to 169 atoms): 302 to 314 s each on 8 vCPUs (Intel Xeon).", "the molecule F₂ in each method, with its modes, in our DFT code (2 atoms): 117 s on 8 vCPUs (AMD EPYC).", "rough r²SCAN relaxations of a search, in our DFT code (168 atoms): 80 s on 8 vCPUs (AMD EPYC).", "single points in HSE06, DD-PBE0, HISS, with the search for lower states, in our DFT code (168 atoms): 42 s on one H200.", "HSE06 relaxation and single point, in our DFT code (168 atoms): 24 s on one H200.", "single points in r²SCAN, HSE06, DD-PBE0, HISS, with the search for lower states, in our DFT code (168 atoms): 137 s on one H200.", "single points in HSE06, with the search for lower states, in our DFT code (168 atoms): 43 s on one H200."]}